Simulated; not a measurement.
{"material": "amorphous Si₃₉Al₃₃Sr₂₈ oxide", "family": "silicate glasses and oxynitrides", "design": {"base": "Si", "second": "Sr", "second_percent": 28, "third": "Al", "third_percent": 33, "fourth": null, "fourth_percent": 0, "nitrogen": 0}, "nominal_atomic_percent": {"Al": 12.92, "O": 60.86, "Si": 15.26, "Sr": 10.96}, "method": "One cell of this glass, which learned potentials quenched from the melt and DFT then relaxed. One cell's values scatter about the glass's. Springs kept the hot anions from pairing. So fast a quench leaves more disorder than a real glass has, and the composition may really crystallise or unmix. VASP then calculated the cells in r²SCAN+rVV10 at one k-point, without spin. A cell counts as relaxed if no force is over 0.15 eV/Å. A learned potential proposes how the ions follow a strain or a field, and directions in which it slides are pinned. That can leave one cell's modulus a fifth too high. The moduli are Voigt's averages, an upper bound. Neighbours are counted within 1.32 times the cation's usual distance to its three nearest anions, and their means are over the cations. The mean bond length averages each kind of bond's median. The formation energy is from the elements' crystals and molecules, whose runs had their own cutoff and k-meshes, with no correction. The electrons' responses are plain r²SCAN's. The spectrum is of independent electrons on a finer mesh, with the empty bands raised by HSE06's shift. Tauc's line is fitted where α is 30,000 to 200,000 per cm, and no gap is given where it ends well below the cells' lowest transitions. The index is at 633 nm, from ε∞ in a finite field, with that spectrum's dispersion.", "check_against_measurements": {"summary": "Against measurements on dense films and bulk glasses of oxides and oxynitrides, this method's mean error, and its root-mean-square error in a change, were: density 1% low and 5% (45 cases); Young's modulus 18% low and 21% (29 cases); index 1% high and 3% (34 cases); dielectric constant κ 3% low and 37% (76 cases); Tauc gap 13% low and 23% (31 cases, and 1 with no value). Over amorphous materials of all sorts, they were 1% high and 2% for 50 bond lengths, and 1% high and 13% for 53 coordination numbers. No formation energy or thermal conductivity was compared.", "properties": {"density": {"bar": "met", "least_change_taken_as_resolved": "12%"}, "Young's modulus": {"bar": "missed, with an error in a change of 21% (23% among films), against a bar of 11% and 64% for predicting no change", "least_change_taken_as_resolved": "26%"}, "refractive index": {"bar": "missed, with an error in a change of 4.1% among films, against a bar of 3.5% and 19% for predicting no change", "least_change_taken_as_resolved": "7%"}, "dielectric constant κ": {"bar": "missed, with an error in a change of 37% (45% among films), against a bar of 15% and 90% for predicting no change", "least_change_taken_as_resolved": "45%"}, "Tauc gap": {"bar": "missed, with an error in a change of 23%, against a bar of 9% and 39% for predicting no change", "least_change_taken_as_resolved": "26%"}, "mean bond length": {"bar": "missed, with an error in a change of 2.7% among films, against a bar of 2% and 22% for predicting no change", "least_change_taken_as_resolved": "4%"}, "mean coordination number": {"bar": "missed, with an error in a change of 13% (15% among films), against a bar of 10% and 69% for predicting no change", "least_change_taken_as_resolved": "17%"}}}, "atoms_in_the_cell": {"Al": 12, "O": 59, "Si": 15, "Sr": 11}, "density_g_per_cm3": 3.11, "youngs_modulus_gpa": 70.646, "mean_coordination": 4.737, "mean_bond_length_angstrom": 2.043, "formation_energy_ev_per_atom": -3.191, "bulk_modulus_gpa": 54.893, "shear_modulus_gpa": 27.478, "failures": [], "structure_from_the_learned_potential": {"cubic_cell_side_angstrom": 11.252, "positions_angstrom": {"Al": [[10.874, 8.22, 0.749], [7.468, 9.06, 6.102], [2.991, 5.679, 8.134], [7.412, 1.512, 0.944], [2.357, 3.083, 9.634], [1.307, 0.455, 5.358], [10.983, 4.593, 10.219], [7.985, 0.019, 8.009], [3.31, 2.965, 6.543], [8.975, 10.56, 10.841], [2.582, 0.062, 9.452], [4.558, 7.426, 2.834]], "O": [[3.1, 3.828, 8.146], [3.86, 8.768, 7.319], [1.437, 4.412, 10.242], [4.885, 2.227, 6.794], [8.329, 6.247, 5.006], [10.922, 0.539, 5.969], [9.884, 9.946, 3.665], [1.999, 10.322, 6.233], [7.132, 9.697, 4.509], [5.887, 0.348, 3.339], [9.347, 3.252, 4.454], [8.686, 8.031, 6.941], [2.029, 1.965, 5.92], [2.981, 8.272, 4.946], [4.417, 6.199, 4.087], [6.659, 8.101, 0.155], [8.623, 4.843, 2.528], [8.787, 1.549, 8.343], [8.043, 2.414, 10.766], [4.522, 10.322, 5.21], [3.585, 3.035, 10.904], [3.145, 4.275, 2.667], [10.025, 0.662, 10.549], [8.09, 10.202, 9.371], [6.097, 7.927, 6.204], [10.293, 3.156, 9.513], [1.134, 10.993, 3.743], [1.654, 1.547, 9.213], [7.815, 5.843, 0.239], [2.808, 7.543, 2.441], [7.726, 11.048, 0.746], [10.498, 5.855, 9.095], [5.394, 1.912, 9.392], [5.667, 1.879, 0.799], [3.766, 0.191, 8.168], [2.014, 9.658, 9.607], [8.143, 2.168, 2.377], [0.379, 9.448, 1.683], [1.792, 5.968, 4.262], [0.528, 7.932, 8.227], [8.468, 10.48, 6.56], [1.416, 5.582, 7.361], [6.287, 0.127, 7.732], [3.777, 0.37, 10.81], [7.869, 5.573, 7.596], [5.965, 8.098, 8.784], [5.295, 8.979, 2.953], [4.518, 6.193, 7.42], [0.578, 8.297, 3.996], [9.516, 8.974, 11.241], [5.386, 6.434, 1.666], [6.682, 3.649, 3.95], [3.63, 4.124, 5.277], [10.388, 6.241, 6.537], [2.736, 6.95, 9.371], [9.849, 7.01, 1.729], [0.797, 7.596, 10.891], [5.452, 5.666, 10.48], [10.268, 4.782, 0.506]], "Si": [[3.345, 9.487, 5.968], [0.12, 6.366, 7.847], [5.634, 10.19, 4.003], [0.171, 9.803, 3.215], [3.222, 5.082, 4.032], [9.127, 5.622, 1.207], [5.119, 7.733, 7.5], [9.316, 1.929, 9.868], [2.031, 7.57, 3.868], [1.59, 8.106, 9.571], [8.166, 3.473, 3.37], [5.05, 1.103, 7.938], [4.588, 1.777, 10.854], [6.239, 6.555, 0.3], [8.712, 6.44, 6.534]], "Sr": [[8.823, 0.677, 4.528], [3.127, 5.505, 0.49], [6.081, 5.305, 5.573], [6.817, 4.103, 9.33], [8.296, 7.681, 9.448], [4.799, 2.4, 3.195], [7.942, 8.974, 2.199], [5.656, 9.935, 10.194], [10.769, 9.432, 6.379], [11.195, 2.379, 7.338], [10.47, 5.514, 4.097]]}}, "structure_relaxed_by_dft": {"cubic_cell_side_angstrom": 11.23, "positions_angstrom": {"Al": [[10.698, 8.256, 0.646], [7.524, 9.0, 6.152], [3.016, 5.686, 8.137], [7.615, 1.505, 0.984], [2.447, 3.043, 9.619], [1.113, 0.582, 5.33], [11.052, 4.474, 10.192], [7.84, 0.134, 7.997], [3.038, 3.022, 6.521], [8.931, 10.496, 10.713], [2.777, 11.211, 9.488], [4.669, 7.361, 2.817]], "O": [[3.056, 3.876, 8.139], [3.68, 8.656, 7.144], [1.514, 4.307, 10.344], [4.429, 2.043, 6.745], [8.309, 6.28, 5.014], [10.716, 0.663, 5.955], [9.794, 9.659, 4.155], [1.99, 10.524, 6.227], [7.113, 9.688, 4.594], [5.934, 0.32, 3.312], [9.37, 3.337, 4.613], [8.723, 7.955, 7.005], [1.689, 2.198, 5.78], [2.733, 8.443, 4.788], [4.406, 6.281, 4.168], [6.748, 7.977, 0.277], [8.693, 4.823, 2.561], [8.675, 1.675, 8.262], [8.312, 2.358, 10.797], [4.475, 10.294, 5.148], [3.772, 3.068, 10.83], [3.295, 4.285, 2.683], [10.08, 0.467, 10.183], [7.699, 10.402, 9.443], [6.12, 7.94, 6.313], [10.468, 3.057, 9.353], [0.916, 10.901, 3.774], [1.953, 1.463, 9.179], [7.813, 5.634, 0.203], [2.961, 7.517, 2.303], [7.97, 11.013, 0.879], [10.588, 5.765, 9.098], [5.477, 1.844, 9.279], [5.882, 1.902, 0.71], [4.115, 11.059, 8.346], [2.156, 9.588, 9.696], [8.216, 2.177, 2.484], [10.796, 9.633, 1.723], [1.818, 5.992, 4.127], [0.548, 7.924, 8.329], [8.476, 10.379, 6.734], [1.493, 5.689, 7.274], [6.39, 0.52, 7.174], [3.892, 0.398, 10.906], [7.909, 5.469, 7.59], [5.728, 8.221, 8.856], [5.376, 8.93, 2.944], [4.539, 6.206, 7.46], [0.541, 8.132, 3.518], [9.507, 8.864, 10.78], [5.523, 6.267, 1.768], [6.73, 3.659, 4.028], [3.585, 4.19, 5.331], [10.405, 6.158, 6.548], [2.718, 6.87, 9.446], [9.74, 6.99, 1.593], [0.866, 7.675, 11.046], [5.485, 5.66, 10.461], [10.284, 4.67, 0.482]], "Si": [[3.226, 9.544, 5.877], [0.178, 6.367, 7.857], [5.64, 10.157, 4.01], [11.158, 9.712, 3.294], [3.254, 5.108, 4.046], [9.138, 5.516, 1.163], [5.016, 7.786, 7.51], [9.445, 1.865, 9.715], [2.054, 7.572, 3.65], [1.624, 8.071, 9.663], [8.227, 3.496, 3.466], [5.034, 1.035, 7.822], [4.738, 1.78, 10.79], [6.306, 6.427, 0.368], [8.74, 6.383, 6.546]], "Sr": [[8.596, 0.572, 4.642], [3.199, 5.447, 0.483], [6.052, 5.316, 5.646], [6.907, 3.994, 9.408], [8.034, 7.614, 9.365], [4.901, 2.421, 3.121], [8.028, 8.958, 2.298], [5.539, 9.822, 10.509], [10.745, 9.619, 6.703], [10.596, 2.847, 6.766], [10.48, 5.793, 4.01]]}}, "run_times": ["melt and quench on the learned potential PET-MAD-S 1.6 (with VASP's single points, to correct its pressure), 6 runs (95 to 102 atoms): 6,938 to 9,009 s each on 4 vCPUs (AMD EPYC).", "r²SCAN+rVV10 relaxation in VASP, 6 runs (95 to 102 atoms): 384 to 1,724 s each on 16 vCPUs (AMD EPYC, Intel Xeon).", "r²SCAN response to a field in VASP, 4 runs (95 to 102 atoms): 631 to 1,590 s each on 16 vCPUs (AMD EPYC, Intel Xeon).", "r²SCAN response to a field in VASP (again, by damped steps, as the Born charges had missed their sum rule) (97 atoms): 2,276 s on 16 vCPUs (AMD EPYC).", "r²SCAN+rVV10 force constants in VASP, 4 runs (95 to 102 atoms): 432 to 1,321 s each on 16 vCPUs (AMD EPYC, Intel Xeon).", "r²SCAN+rVV10 elastic constants in VASP, 6 runs (95 to 102 atoms): 811 to 1,692 s each on 16 vCPUs (AMD EPYC, Intel Xeon).", "HSE06 levels in VASP, 4 runs (95 to 102 atoms): 165 to 212 s each on 16 vCPUs (AMD EPYC, Intel Xeon).", "r²SCAN optical spectrum in VASP, 4 runs (95 to 102 atoms): 451 to 881 s each on 16 vCPUs (AMD EPYC, Intel Xeon)."]}